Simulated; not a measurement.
{"formula": "TiNb2Pd", "space_group": "F-43m", "property": "plasma frequency and Fermi velocity", "method": {"name": "r²SCAN", "program": "The DFT code and BoltzTraP2 26.3.1", "known_error": "In our tests on 28 metals, its plasma frequencies missed the measured ones by 13% in the median and were mostly too high, most of all in the magnets Fe and FeSn, at 1.7 and 2.6 times the measured."}, "notes": ["BoltzTraP2 interpolated the bands from 256 irreducible k-points. The sums over the Fermi surface are at 300 K, without spin–orbit coupling. The plasma frequency is Drude's, unscreened. All electrons are taken to have one mean free path λ, which isn't calculated. Correlations that make electrons heavier are left out."], "values": {"plasma_frequency_eV": 3.39, "rms_fermi_velocity_1e5_m_per_s": 3.69, "resistivity_times_mean_free_path_1e-16_ohm_m2": 16.6}, "structure": {"cell": {"a": 6.425}, "sites": [["Ti", "4a", 0, 0, 0], ["Nb", "4b", 0.5, 0.5, 0.5], ["Nb", "4c", 0.25, 0.25, 0.25], ["Pd", "4d", 0.75, 0.75, 0.75]], "relaxed_in": "r²SCAN", "starting_structure": "a calculated one from the Open Quantum Materials Database"}, "ground_state": {"method": "r²SCAN", "program": "dft", "energy_above_hull_meV_per_atom": 112, "magnetic_order": "none"}, "notes_on_the_results": {"notes": ["On their own k-mesh, these sums have 0.53 states per eV and atom at the Fermi level."]}, "run_times": {"this_property": ["r²SCAN single point with band energies, 5 runs (4 atoms, 9×9×9 k-mesh): from 8 s (bands at 47 k-points) to 25 s (bands at 320 k-points) on 4 vCPUs (Intel Xeon), summing to 85 s.", "BoltzTraP2, band interpolation and Boltzmann transport, 3 runs (4 atoms, 5 bands): from 5 s (47 irreducible k-points) to 10 s (256 irreducible k-points) on 4 vCPUs (AMD EPYC), summing to 21 s.", "Together these used 7.1 vCPU-minutes."]}}